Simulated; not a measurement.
{"formula": "MgZnSeS", "space_group": "P3m1", "property": "second-order optical susceptibility", "method": {"name": "r²SCAN perturbation theory to third order, for the electrons at low frequency with the ions held", "program": "The DFT code, with our own scripts for the figures over directions", "known_error": "In our tests on 17 crystals with gaps over 1.5 eV in r²SCAN, a main entry was typically 15% from the one measured with infrared light and at worst 3 times it, in NaNO₂, and small entries were far rougher."}, "notes": ["The response has local fields but no excitons, and keeps r²SCAN's own gap, which is about 2.6 eV on its k-mesh, though a mesh can miss the band edges.", "d is half of χ⁽²⁾, in Voigt's notation with x along a and z along c. Symmetry, and Kleinman's at low frequency, gives the entries that aren't listed, and all change sign in the inverted crystal.", "A powder's d is Kurtz and Perry's root mean square over orientations, which ignores phase matching. The largest d is a size, without its sign.", "Miller's ratio is the powder's d over the cube of the mean linear susceptibility.", "The remaining notes are on the crystal's structure and ground state.", "The gap in r²SCAN is typically 20 to 30% too narrow, by our tests."], "values": {"powder_d_pm_per_V": 5.72, "largest_d_with_pump_and_harmonic_polarised_alike_pm_per_V": 8.35, "light_polarised_for_that_d": "at θ = 75° from z and φ = 30° from x", "d_pm_per_V": {"d22": -7.21, "d33": -4.86, "d31": 2.68}, "refractive_indices_for_light_polarised": {"across c": 2.235, "along c": 2.184}, "miller_ratio_pm_per_V": 0.095}, "structure": {"cell": {"a": 4.017, "c": 6.525}, "sites": [["Mg", "1a", 0, 0, 0], ["Zn", "1b", "1/3", "2/3", 0.4746], ["Se", "1a", 0, 0, 0.6025], ["S", "1b", "1/3", "2/3", 0.116]], "relaxed_in": "r²SCAN", "starting_structure": "a calculated one, made by putting other elements into a structure from the Materials Project or the Crystallography Open Database and relaxing it with the learned potential PET-OMat"}, "ground_state": {"method": "r²SCAN", "program": "dft", "energy_above_hull_meV_per_atom": 24, "magnetic_order": "none"}, "run_times": {"this_property": ["r²SCAN DFPT Raman tensors and χ⁽²⁾ with their ground state (4 atoms, 144 k-points, 847-point k-mesh for the density and further k-points of its own for the field's response): 73 s on 16 vCPUs (AMD EPYC)."]}}